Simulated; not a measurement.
{"formula": "Ag2CdSiSeS3", "space_group": "Cm", "property": "Seebeck coefficient against doping and temperature", "of": {"carriers": "electrons"}, "method": {"name": "Boltzmann equation at a constant relaxation time, on HSE06's bands with spin–orbit coupling, as our own script fitted them to its levels and r²SCAN's", "program": "The DFT code and BoltzTraP2 26.3.1"}, "notes": ["BoltzTraP2 interpolated the bands from 348 k-points that symmetry leaves distinct, and misses further points near the edges by about 1 meV.", "Each mass is that of one parabolic band with as many electrons and the same conductivity or Seebeck coefficient.", "The values without an axis are for grains of all orientations side by side. In so low a symmetry the axes are the conductivity's principal ones, which are found anew at each doping and temperature.", "While one sign of carrier conducts, the coefficient depends on how the relaxation time changes with energy, and not on its length. The second set of values has scattering in proportion to the density of states, which in doped crystals missed measurements by more, nearly always falling short, and sometimes had the wrong sign.", "The highest power factor is sought among the dopings of 10¹⁷ to 10²¹ per cm³ that give the coefficient the carriers' own sign, and leave the Fermi level within 0.5 eV of the gap.", "Doping only moves the Fermi level in the static crystal's bands, which is crude at 10²¹ per cm³. Phonon drag and polarons are left out, and whether the crystal can be so doped or so heated isn't calculated.", "The remaining notes are on the crystal's structure and ground state.", "r²SCAN puts Cu's and Ag's filled d levels too high, so such a compound's gap is typically 0.6 to 1.1 eV too narrow, and can close."], "caution": "Some of these results are doubtful; see the notes after them.", "structure": {"cell": {"a": 8.005, "b": 7.876, "c": 7.055, "beta": 124.02}, "sites": [["Ag", "4b", 0, 0.2284, 0], ["Cd", "2a", 0.4811, 0, 0.4862], ["Si", "2a", 0.9773, 0, 0.4823], ["Se", "2a", 0.321, 0, 0.7285], ["S", "2a", 0.8676, 0, 0.6972], ["S", "4b", 0.3756, 0.2827, 0.2621]], "relaxed_in": "r²SCAN", "starting_structure": "a calculated one from the Open Quantum Materials Database"}, "values": {"net_doping_per_cm3": [1e+18, 1e+19, 1e+20, 1e+21], "seebeck_coefficient_microvolt_per_K": {"300 K": [-293, -121, -32, null], "600 K": [-384, -196, -63, null], "900 K": [-439, -246, -92, null]}, "seebeck_coefficient_with_scattering_by_density_of_states_microvolt_per_K": {"300 K": [-242, -83, -13, null], "600 K": [-330, -147, -28, null], "900 K": [-382, -192, -46, null]}, "seebeck_coefficient_by_axis_microvolt_per_K": {"best conducting": {"300 K": [-293, -121, -32, null], "600 K": [-384, -196, -63, null], "900 K": [-439, -246, -92, null]}, "second": {"300 K": [-293, -121, -32, null], "600 K": [-384, -196, -64, null], "900 K": [-439, -247, -93, null]}, "third": {"300 K": [-292, -121, -31, null], "600 K": [-383, -196, -62, null], "900 K": [-438, -246, -91, null]}}, "conductivity_over_relaxation_time_1e18_per_ohm_m_s": {"300 K": [0.13, 1.3, 10, null], "600 K": [0.12, 1.2, 10, null], "900 K": [0.12, 1.1, 9.8, null]}, "conductivity_over_relaxation_time_by_axis_1e18_per_ohm_m_s": {"best conducting": {"300 K": [0.14, 1.4, 11, null], "600 K": [0.14, 1.3, 11, null], "900 K": [0.13, 1.3, 11, null]}, "second": {"300 K": [0.13, 1.3, 10, null], "600 K": [0.12, 1.2, 10, null], "900 K": [0.12, 1.2, 10, null]}, "third": {"300 K": [0.12, 1.1, 9.1, null], "600 K": [0.11, 1.1, 8.9, null], "900 K": [0.1, 1.0, 8.6, null]}}, "fermi_level_above_the_conduction_band_bottom_eV": {"300 K": [-0.02, 0.07, 0.33, null], "600 K": [-0.1, 0.04, 0.32, null], "900 K": [-0.2, -0.01, 0.3, null]}, "conductivity_mass_in_electron_masses": {"300 K": [0.22, 0.22, 0.27, null], "600 K": [0.23, 0.23, 0.28, null], "900 K": [0.24, 0.25, 0.29, null]}, "seebeck_mass_in_electron_masses": {"300 K": [0.21, 0.21, 0.23, null], "600 K": [0.21, 0.22, 0.23, null], "900 K": [0.22, 0.22, 0.24, null]}, "highest_power_factor_over_relaxation_time_1e10_W_per_m_K2_s": {"300 K": 1.8, "600 K": 5.1, "900 K": 9.0}, "doping_at_that_power_factor_per_cm3": {"300 K": 9e+18, "600 K": 2e+19, "900 K": 4e+19}, "seebeck_coefficient_at_that_power_factor_microvolt_per_K": {"300 K": -130, "600 K": -134, "900 K": -138}, "gap_of_these_bands_eV": 1.85}, "ground_state": {"method": "r²SCAN", "program": "dft", "energy_above_hull_meV_per_atom": 25, "magnetic_order": "none"}, "notes_on_the_results": {"notes": ["The bands are r²SCAN's, corrected by a fit to HSE06's own levels at 42 k-points. Near the edges the fit misses a point that is left out of it by about 2 meV, on average.", "The bands have a gap of 1.85 eV, against a gap of 1.21 eV in r²SCAN with spin–orbit coupling.", "Within 0.3 eV of their bottom, the conduction bands have minima at Γ (one valley).", "A null Seebeck coefficient at one doping is where the Fermi level would lie over 0.5 eV beyond the gap, which wasn't calculated."], "on_the_method": {"known_error": "In our only tests with gaps over 1 eV in r²SCAN, on three oxides and TiCoSb, whose gaps reach 2.2 eV, it fell short of all 14 measured coefficients, typically by a third."}}, "run_times": {"this_property": ["r²SCAN+SOC single point with band energies, 7 runs (8 atoms, 60 k-points): from 11 s (bands at 10 k-points) to 39 s (bands at 121 k-points) on 16 vCPUs (AMD EPYC), summing to 2.8 min.", "Gaussian-process model of a hybrid's correction to the bands, 3 runs: 1 to 2 s each on 4 vCPUs (AMD EPYC), summing to 5 s.", "HSE06+SOC single point with band energies, 2 runs (8 atoms, 3×3×3 k-mesh, light settings): 2.0 min (bands at 14 k-points) and 3.2 min (bands at 18 k-points) on 16 vCPUs (AMD EPYC).", "BoltzTraP2, band interpolation and Boltzmann transport (8 atoms, 8 bands, 348 irreducible k-points): 21 s on 4 vCPUs (AMD EPYC).", "BoltzTraP2, band interpolation and search for valleys (8 atoms, 8 bands, 348 irreducible k-points): 17 s on 4 vCPUs (AMD EPYC).", "Together these used 2.2 vCPU-hours."]}}